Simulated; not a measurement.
{"formula": "K4PaU3O12", "space_group": "Im-3m", "property": "Bader charges", "method": {"name": "r²SCAN+U (U = 1 eV on uranium), with Bader's analysis of the density", "program": "our DFT code", "known_error": "In our tests on over 100 crystals, our DFT code's and VASP's mean charges of an element differed by 0.01 e in the median, and by about 0.3 e at most, in perchlorates, where our DFT code's match a calculation with all the electrons."}, "notes": ["A Bader charge is not an oxidation state: in a salt it's usually smaller, and in an alloy it also counts how the atoms share the space.", "Our own script averages the atoms' charges, and gives any maximum of the density on a bond between two like atoms of a non-metal or metalloid to those atoms.", "The values leave out spin–orbit coupling.", "The remaining notes are on the crystal's structure and ground state.", "Few compounds of Pa have been made, so a missing competing phase is likelier than usual.", "The ground state's moments on uranium are the spins alone, without the orbital moments that spin–orbit coupling brings. The real moments on uranium, and their order, may be quite different, or they may vanish.", "In our tests on UO₂, CeO₂ and CeF₃, the gap in r²SCAN+U was about 1 to 3 eV too narrow (against the measured gaps in Chen and Kaltsoyannis, J. Phys. Chem. C 126, 11426, 2022; Lukens et al., Chemical Science, 2023; and Itoh et al., Journal of Luminescence, 2009).", "With spin–orbit coupling a gap in r²SCAN+U is usually too narrow, so it needn't be nearer the real one than the gap without.", "r²SCAN+U can choose the wrong magnetic order, or give one to a crystal that really has none."], "caution": "The crystal's structure or ground state is in some doubt; see the notes after the results.", "values": {"mean_charges_e": {"K": 0.85, "Pa": 2.96, "U": 2.84, "O": -1.24}, "mean_basin_volumes_Å3": {"K": 18.5, "Pa": 15.6, "U": 15.4, "O": 15.6}}, "structure": {"cell": {"a": 8.64}, "sites": [["K", "8c", 0.25, 0.25, 0.25], ["Pa", "2a", 0, 0, 0], ["U", "6b", 0, 0.5, 0.5], ["O", "12d", 0.25, 0, 0.5], ["O", "12e", 0.2513, 0, 0]], "relaxed_in": "r²SCAN+U (U = 1 eV on uranium)", "starting_structure": "a calculated one from the Alexandria database"}, "ground_state": {"method": "r²SCAN+U", "program": "our DFT code", "energy_above_hull_meV_per_atom": 0, "magnetic_order": "antiferromagnetic"}, "notes_on_the_results": {"notes": ["The remaining notes are on the crystal's structure and ground state.", "The ground state's band edges weren't searched for again with spin–orbit coupling, so its gap with that may be too wide."]}, "run_times": {"this_property": ["Our DFT code, r²SCAN+U single point with Bader charges (40 atoms, 54 k-points, spin-polarised): 19 s on 16 vCPUs (AMD EPYC)."]}}